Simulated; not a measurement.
{"formula": "K3NaNp2O6", "space_group": "C2/c", "property": "magnetic ordering temperature, exchange couplings and magnons", "method": {"name": "r²SCAN+U (U = 1 eV on Np) fit to collinear orders' energies, with a classical Monte Carlo", "program": "The DFT code and UppASD 6.0.2", "known_error": "Our tests had too few crystals with such spins to give its error."}, "notes": ["These values belong to the calculated collinear order, which may well not be the real one, and another order would have others.", "The couplings are from the energies of collinear orders, with the relaxed crystal held. 13 runs were made, in cells of up to 48 atoms. The k-meshes have 16 to 30 points.", "The Curie–Weiss temperature is much rougher than an ordering temperature, and can have the wrong sign where couplings compete.", "With the same couplings, quantum spins S would have mean-field and Curie–Weiss temperatures (S + 1)/S times as large as these classical ones.", "With a U the couplings and magnons may still be too strong. Classical spins order too low, which can hide that in the temperature.", "An element's sites are numbered as they come in the structure.", "The remaining notes are on the crystal's structure and ground state.", "The ground state's moments on neptunium are the spins alone, without the orbital moments that spin–orbit coupling brings. The real moments on neptunium, and their order, may be quite different, or they may vanish.", "With spin–orbit coupling a gap in r²SCAN+U is usually too narrow, so it needn't be nearer the real one than the gap without.", "r²SCAN+U can choose the wrong magnetic order, or give one to a crystal that really has none."], "caution": "Some of these results are doubtful; see the notes after them.", "values": {"curie_temperature_K": null}, "structure": {"cell": {"a": 6.106, "b": 10.577, "c": 12.54, "beta": 99.3}, "sites": [["K", "4c", 0.25, 0.25, 0], ["K", "8f", 0.2327, 0.0777, 0.4998], ["Na", "4e", 0, 0.9161, 0.25], ["Np", "4e", 0, 0.2503, 0.25], ["Np", "4e", 0, 0.5831, 0.25], ["O", "8f", 0.0976, 0.4164, 0.1529], ["O", "8f", 0.1518, 0.1001, 0.1544], ["O", "8f", 0.1522, 0.2681, 0.6534]], "relaxed_in": "r²SCAN+U (U = 1 eV on Np)", "starting_structure": "a guess, made by putting other elements into another crystal's structure, and relaxing or resizing it with learned potentials"}, "ground_state": {"method": "r²SCAN+U", "program": "dft", "energy_above_hull_meV_per_atom": 0, "magnetic_order": "ferromagnetic", "kind_of_order_is_decided_in_this_method": false}, "notes_on_the_results": {"notes": ["Because of the f moments of Np, none of the figures below is given as a value.", "They are fitted to E = −Σ J e·e over pairs of unit vectors, so a positive J favours parallel spins. There are 7 couplings, out to 6.5 Å, which take in those of longer bonds. Of the couplings, 1 is too small to tell from none, and taken as none. The fit has no separate term for 2 bonds within that reach, the shortest at 6.51 Å, so their couplings are either missing or taken in by others. The fit misses the energies by 0.01 meV per spin, where those energies span 3.3 meV per spin. The spins are Np1 3.0 and Np2 3.0 μB, by the orders' net moments. Spin–orbit coupling is left out, and the functional describes the f moments of Np badly, so what follows may be far from the truth.", "The chief couplings in meV, each with the first atom's number of such neighbours: Np1–Np2 +1.26 (1 at 3.53 Å), +1.03 (2 at 3.53 Å); Np1–Np1 +0.12 (2 at 6.11 Å), +0.11 (4 at 6.11 Å); Np2–Np2 +0.12 (4 at 6.11 Å), +0.11 (2 at 6.11 Å).", "All of one atom's couplings add up to: Np1 +4.01, Np2 +4.00 meV.", "In the model this order is stable against every small turn, so no spiral, canting or other order lies lower.", "In a classical Monte Carlo (UppASD) it orders at 6.8 K, against 15 K in mean field. In one direction its order has next to no stiffness, since its layers or chains are hardly coupled or since couplings cancel, and a lone layer or chain of such spins never quite orders. So the Monte Carlo's figure is only an estimate: the temperature at which the order spreads across the finite sample that was simulated, or across one of its layers. Whether and where the real crystal orders would depend on its anisotropy and on quantum fluctuations, which are left out. The Curie–Weiss temperature is +15 K for these classical spins.", "Magnons, by UppASD's linear spin-wave theory without anisotropy: their band is 4.4 meV wide, and some spins twist almost freely, at least in one direction, so no stiffness is given for the long waves.", "The remaining notes are on the crystal's structure and ground state.", "The magnetic order is undecided, since the lowest states are too close to rank with confidence."]}, "run_times": {"this_property": ["r²SCAN+U single point, 13 runs (spin-polarised): from 27 s (24 atoms, 30 k-points) to 3.9 min (48 atoms, 16 k-points) on 16 vCPUs, summing to 24 min.", "UppASD, classical Heisenberg Monte Carlo temperature scan with the model's ground state and spin waves (4 spins and 18 couplings per cell, supercells of some thousands of spins): 45 s on 16 vCPUs (AMD EPYC).", "Together these used 6.5 vCPU-hours."]}}